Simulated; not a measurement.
{"material": "amorphous Y₀.₈Si₀.₂O₁.₆ on InGaSb₂", "family": "amorphous insulators on silicon, germanium and other cubic channels", "design": {"channel": "InGaSb2", "host": "Y", "guest": "Si", "share": 0.2, "nitrogen": 0}, "what": "one cell of amorphous Y₀.₈Si₀.₂O₁.₆", "formula": "Y32O64Si8", "method": "Quenched from the melt with the learned potential PET-MAD, which also gave the vibrations, and relaxed with its cell in r²SCAN (our DFT code). The gap with vibrations is from one snapshot, so its difference from the gap at rest is noisy. A gap is at Γ. It passes over one filled level for every 20 anions, and up to as many empty ones that are spread over fewer than ten atoms. The optical permittivity is from r²SCAN in VASP.", "check_against_measurements": {"summary": "This method failed its check, against internal photoemission from one group on 12 channels and photoemission from seven groups on silicon. Between channels, a change in the insulator's conduction edge over the channel's valence edge was 0.68 eV off (root mean square), where 0.5 was allowed and predicting no change gives 0.70. A change of insulator was 0.69 eV off for electrons, against 0.64, and 0.87 for holes, against 0.92. Without silica, both were about twice as far off as predicting no change. Against internal photoemission, the conduction edges of insulators other than silica lay 0.5 eV too low on silicon, on average, and 0.5 eV too high on germanium. Barriers for holes were 0.7 eV too high on average, and Al₂O₃'s and HfO₂'s on silicon 0.9 to 2.3 eV too high. Nine of the alloy channels weren't compared, SiGe among them. The channel's gap, which the barrier for electrons subtracts, is unchecked, as are the density, the permittivity and the bonds.", "properties": {}}, "caveats": ["By our own rule, a cell is partly crystallised if its cations' strongest Bragg peak is over half a perfect crystal's. Glassy ones have 0.15 to 0.4 of it, and some lie between.", "The hybrid's gaps of these glasses can miss those of real films by about 2 eV either way. Silica's is 9.9 eV against a measured 8.9 (Afanas'ev and Stesmans, 2000)."], "quench_ps": 13.8, "partly_crystallised": false, "density_g_cm3": 4.826, "optical_permittivity_zz": 3.661, "gap_ev": {"r2scan": 4.697, "hse06": 5.692, "dielectric_dependent_pbe0": 6.645, "dielectric_dependent_pbe0_with_vibrations": 6.556}, "cations": {"Si": {"anions_around": 4.0, "median_bond_angstrom": 1.629}, "Y": {"anions_around": 6.906, "median_bond_angstrom": 2.324}}, "largest_force_left_ev_angstrom": 0.031, "structure_from_learned_potential": {"lattice_angstrom": [[11.345, 0.0, 0.0], [0.0, 11.345, 0.0], [0.0, 0.0, 11.345]], "sites_fractional": [["O", 0.4636, 0.5067, 0.6046], ["Y", 0.1383, 0.7028, 0.4436], ["Y", 0.4435, 0.1285, 0.6034], ["Y", 0.849, 0.5937, 0.7823], ["O", 0.5652, 0.0442, 0.4591], ["O", 0.6972, 0.6507, 0.6584], ["O", 0.7091, 0.9495, 0.1977], ["Y", 0.8397, 0.974, 0.8332], ["Si", 0.5179, 0.5983, 0.2307], ["Y", 0.0824, 0.1404, 0.6914], ["O", 0.5275, 0.3607, 0.0475], ["O", 0.8608, 0.7582, 0.1932], ["Y", 0.651, 0.423, 0.6479], ["Y", 0.1384, 0.191, 0.1083], ["O", 0.2063, 0.329, 0.2416], ["O", 0.6099, 0.2613, 0.5569], ["O", 0.4277, 0.5926, 0.1193], ["O", 0.5648, 0.2158, 0.2367], ["Y", 0.6024, 0.5273, 0.9717], ["O", 0.2095, 0.5109, 0.7213], ["Y", 0.8061, 0.6157, 0.3056], ["Si", 0.3342, 0.8395, 0.5667], ["O", 0.4689, 0.7816, 0.5934], ["O", 0.7402, 0.9171, 0.6596], ["O", 0.3286, 0.9725, 0.6148], ["Y", 0.6288, 0.3294, 0.3753], ["O", 0.2404, 0.0911, 0.2539], ["Y", 0.8471, 0.7816, 0.5725], ["O", 0.6466, 0.6149, 0.165], ["Y", 0.1561, 0.4249, 0.8939], ["O", 0.343, 0.8501, 0.0605], ["O", 0.3567, 0.4846, 0.9108], ["Y", 0.6593, 0.2201, 0.0686], ["O", 0.2362, 0.9835, 0.9099], ["O", 0.5794, 0.0821, 0.7404], ["O", 0.7864, 0.14, 0.942], ["O", 0.3483, 0.2583, 0.7114], ["Y", 0.8706, 0.2772, 0.8416], ["O", 0.7694, 0.6523, 0.9537], ["O", 0.813, 0.3175, 0.204], ["O", 0.0218, 0.5777, 0.8835], ["Y", 0.0957, 0.7193, 0.7544], ["Y", 0.5993, 0.8042, 0.7415], ["O", 0.0335, 0.9975, 0.8349], ["Y", 0.2644, 0.6685, 0.0504], ["O", 0.7797, 0.3955, 0.9947], ["Si", 0.011, 0.9514, 0.4546], ["O", 0.8676, 0.8844, 0.01], ["O", 0.5206, 0.1267, 0.9623], ["Si", 0.554, 0.027, 0.8687], ["O", 0.8817, 0.1351, 0.6984], ["O", 0.9731, 0.5994, 0.3902], ["Y", 0.2905, 0.3967, 0.5779], ["O", 0.653, 0.9261, 0.9024], ["O", 0.1836, 0.695, 0.2335], ["O", 0.0349, 0.8435, 0.548], ["O", 0.995, 0.3226, 0.0488], ["O", 0.843, 0.415, 0.6948], ["O", 0.9193, 0.5201, 0.1516], ["Y", 0.3788, 0.6051, 0.7591], ["O", 0.2917, 0.8316, 0.4296], ["O", 0.981, 0.6224, 0.629], ["O", 0.4991, 0.4734, 0.3], ["O", 0.2927, 0.7541, 0.8606], ["O", 0.8666, 0.9633, 0.4472], ["Y", 0.1004, 0.4971, 0.2583], ["Y", 0.4271, 0.1169, 0.3122], ["Y", 0.566, 0.6319, 0.4907], ["Y", 0.6977, 0.811, 0.062], ["O", 0.5034, 0.7062, 0.3217], ["O", 0.2741, 0.2751, 0.0012], ["Si", 0.8944, 0.251, 0.3106], ["Y", 0.434, 0.2965, 0.8782], ["O", 0.2477, 0.7374, 0.6249], ["Si", 0.1009, 0.9456, 0.949], ["O", 0.1171, 0.2976, 0.5702], ["Y", 0.3558, 0.4015, 0.1298], ["O", 0.0585, 0.2746, 0.8204], ["O", 0.0982, 0.8016, 0.963], ["O", 0.0734, 0.0698, 0.5021], ["Si", 0.882, 0.3945, 0.0944], ["Y", 0.9076, 0.9523, 0.1961], ["O", 0.7179, 0.7464, 0.4262], ["Y", 0.6036, 0.8917, 0.346], ["O", 0.7961, 0.2159, 0.4056], ["O", 0.9741, 0.1479, 0.2535], ["O", 0.703, 0.4928, 0.4461], ["O", 0.1831, 0.5024, 0.0803], ["O", 0.4417, 0.941, 0.2631], ["O", 0.9862, 0.3487, 0.3616], ["Y", 0.7412, 0.0926, 0.5602], ["O", 0.0737, 0.0052, 0.0757], ["O", 0.0599, 0.9036, 0.3278], ["O", 0.1793, 0.508, 0.4489], ["Y", 0.9953, 0.4532, 0.5412], ["Y", 0.1552, 0.2124, 0.3941], ["Si", 0.3333, 0.8794, 0.9213], ["O", 0.3451, 0.2281, 0.4573], ["O", 0.596, 0.3995, 0.8225], ["O", 0.9059, 0.7829, 0.7737], ["Y", 0.9445, 0.6958, 0.0282], ["O", 0.4463, 0.9291, 0.8491], ["O", 0.5344, 0.6724, 0.8619], ["Y", 0.2574, 0.8933, 0.2446]]}, "structure_after_r2scan": {"lattice_angstrom": [[10.959, 0.442, 0.079], [0.442, 11.184, 0.049], [0.079, 0.049, 11.511]], "sites_fractional": [["O", 0.4519, 0.5181, 0.5851], ["Y", 0.1435, 0.7023, 0.4348], ["Y", 0.4571, 0.1222, 0.6043], ["Y", 0.8523, 0.5794, 0.792], ["O", 0.5788, 0.0616, 0.4477], ["O", 0.6986, 0.6401, 0.6612], ["O", 0.7387, 0.0317, 0.1898], ["Y", 0.8413, 0.9765, 0.8259], ["Si", 0.5089, 0.5696, 0.2289], ["Y", 0.1283, 0.1403, 0.6779], ["O", 0.544, 0.3434, 0.0157], ["O", 0.7971, 0.784, 0.2052], ["Y", 0.6532, 0.4417, 0.6359], ["Y", 0.1632, 0.1736, 0.0936], ["O", 0.2159, 0.3033, 0.2346], ["O", 0.6138, 0.2606, 0.5739], ["O", 0.4333, 0.569, 0.1083], ["O", 0.5316, 0.2412, 0.228], ["Y", 0.5951, 0.534, 0.9731], ["O", 0.2083, 0.5052, 0.716], ["Y", 0.7864, 0.6131, 0.3068], ["Si", 0.3322, 0.8478, 0.5861], ["O", 0.4689, 0.7924, 0.6299], ["O", 0.7293, 0.9451, 0.6503], ["O", 0.3048, 0.9878, 0.6214], ["Y", 0.5944, 0.3274, 0.3864], ["O", 0.2611, 0.0509, 0.2466], ["Y", 0.8361, 0.7746, 0.5774], ["O", 0.6492, 0.5462, 0.181], ["Y", 0.1571, 0.4221, 0.8969], ["O", 0.3772, 0.8193, 0.06], ["O", 0.3401, 0.4931, 0.9105], ["Y", 0.6717, 0.1995, 0.0812], ["O", 0.2323, 0.981, 0.9607], ["O", 0.5351, 0.1285, 0.7913], ["O", 0.7793, 0.1484, 0.9264], ["O", 0.3334, 0.2508, 0.6989], ["Y", 0.8881, 0.2698, 0.8358], ["O", 0.7397, 0.6706, 0.9396], ["O", 0.8228, 0.3172, 0.1764], ["O", 0.0249, 0.6006, 0.8945], ["Y", 0.0816, 0.7343, 0.7502], ["Y", 0.6159, 0.7842, 0.7737], ["O", 0.0493, 0.9274, 0.8333], ["Y", 0.2554, 0.6541, 0.0458], ["O", 0.8067, 0.4263, 0.9648], ["Si", 0.01, 0.9457, 0.4526], ["O", 0.851, 0.8945, 0.0133], ["O", 0.5309, 0.0695, 0.023], ["Si", 0.5362, 0.0281, 0.8898], ["O", 0.9055, 0.1265, 0.7004], ["O", 0.9632, 0.613, 0.3908], ["Y", 0.2912, 0.3968, 0.57], ["O", 0.6548, 0.931, 0.889], ["O", 0.2128, 0.6794, 0.2494], ["O", 0.025, 0.8401, 0.5521], ["O", 0.0148, 0.3279, 0.0373], ["O", 0.8491, 0.407, 0.69], ["O", 0.9181, 0.5279, 0.1488], ["Y", 0.3762, 0.6032, 0.7556], ["O", 0.3303, 0.8242, 0.4454], ["O", 0.974, 0.6187, 0.6364], ["O", 0.4577, 0.4609, 0.3047], ["O", 0.2628, 0.7644, 0.8696], ["O", 0.8608, 0.9675, 0.4329], ["Y", 0.1062, 0.49, 0.2581], ["Y", 0.4408, 0.1012, 0.3017], ["Y", 0.5335, 0.6631, 0.4843], ["Y", 0.6584, 0.8893, 0.0829], ["O", 0.4887, 0.6927, 0.2994], ["O", 0.2926, 0.2666, 0.9897], ["Si", 0.8939, 0.258, 0.2954], ["Y", 0.4415, 0.3064, 0.8568], ["O", 0.243, 0.7453, 0.6307], ["Si", 0.0919, 0.9365, 0.9667], ["O", 0.1182, 0.291, 0.5549], ["Y", 0.3754, 0.3744, 0.1294], ["O", 0.0824, 0.2603, 0.8165], ["O", 0.0862, 0.8145, 0.047], ["O", 0.0666, 0.0646, 0.4971], ["Si", 0.8921, 0.4052, 0.079], ["Y", 0.9318, 0.96, 0.184], ["O", 0.7025, 0.7497, 0.4366], ["Y", 0.6821, 0.9225, 0.3503], ["O", 0.7864, 0.2292, 0.3855], ["O", 0.9897, 0.1469, 0.2568], ["O", 0.6762, 0.4977, 0.4399], ["O", 0.186, 0.4907, 0.0881], ["O", 0.5194, 0.9238, 0.2424], ["O", 0.9791, 0.3555, 0.3512], ["Y", 0.7707, 0.1122, 0.5589], ["O", 0.0261, 0.0478, 0.0391], ["O", 0.0666, 0.8858, 0.3337], ["O", 0.174, 0.5039, 0.4455], ["Y", 0.9912, 0.4566, 0.5338], ["Y", 0.1587, 0.1964, 0.3837], ["Si", 0.3355, 0.8682, 0.9328], ["O", 0.3581, 0.2157, 0.4508], ["O", 0.5637, 0.4453, 0.7997], ["O", 0.8711, 0.7803, 0.7712], ["Y", 0.9072, 0.7071, 0.0317], ["O", 0.4349, 0.9328, 0.8532], ["O", 0.5012, 0.6831, 0.874], ["Y", 0.3311, 0.8455, 0.2513]]}, "run_times": ["r²SCAN and HSE06 on the channel's crystal in our DFT code (8 atoms): 296 s on 16 vCPUs (Intel Xeon).", "melt, quench and vibrations of the glass with PET-MAD, 6 runs (104 atoms): 2,905 to 3,006 s each on 4 vCPUs (AMD EPYC).", "r²SCAN relaxation of the glass in our DFT code, 6 runs (104 atoms): 149 to 583 s each on 16 vCPUs (AMD EPYC, Intel Xeon).", "levels of the glass in our DFT code, once with HSE06 and twice with dielectric-dependent PBE0, 6 runs (104 atoms): 224 to 432 s each on 16 vCPUs (AMD EPYC, Intel Xeon).", "melt and quench of the insulator on the channel with PET-MAD, 10 runs (269 atoms): 813 to 1,860 s each on 16 vCPUs (AMD EPYC).", "r²SCAN relaxation of the stack in our DFT code, 10 runs (269 atoms): 345 to 575 s each on 16 vCPUs (AMD EPYC, Intel Xeon)."]}